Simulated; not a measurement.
{"formula": "C15H12FN3O2", "space_group": "P-1", "property": "relaxed structure and formation energy", "method": {"name": "r²SCAN+rVV10", "program": "dft", "known_error": "On molecular and organic crystals with hydrogen in our tests, none with a Hubbard U, it put 14 formation energies 0.1 eV per atom below their measured enthalpies, and made volumes 5% too small, on average. Its competing phases and elements may have used any of our builds. Put on one zero, their energies agreed within 0.13 meV per atom in nine of ten, but about one magnetic run in fifty ended in another state."}, "notes": ["The hull is built from a list of measured and predicted phases of these elements, in the same method. Most of those were relaxed by a learned potential and then loosely by DFT, which in a few left the potential's cell as it was.", "The formation energy leaves out zero-point energy, which matters with so much hydrogen, and in our tests those of compounds rich in N–H bonds lay 0.06 to 0.19 eV per atom below their measured enthalpies.", "The cohesive energy is relative to free atoms, and not to free molecules.", "An organic compound can lie far above the hull and still keep, since its bonds change only over high barriers.", "The groups are judged by their atoms' distances, and leave out bonds to metals.", "A label such as C1 counts that element's sites, in the structure's order.", "The formation energy is relative to graphite, H₂ molecules, O₂ molecules, N₂ molecules and F₂ molecules.", "Our list of phases has no other structure of this formula, so none was compared.", "In a crystal of molecules, the gap in r²SCAN+rVV10 was typically 35 to 45% narrower than by G₀W₀ in our tests."], "values": {"formation_energy_eV_per_atom": -0.184, "energy_above_hull_meV_per_atom": 256, "cohesive_energy_eV_per_atom": 5.17, "band_gap_eV": 2.88, "gap_is_direct": false, "least_direct_gap_eV": 2.92, "density_g_per_cm3": 1.48, "volume_Å3_per_atom": 9.67, "magnetic_order": "none", "covalent_groups_of_non_metals_per_formula_unit": {"C15H12FN3O2": 1}, "dimensions_of_bonding": 0, "is_polar": false, "nearest_neighbours_Å": {"H–N": 1.01, "C–H": 1.08, "C–N": 1.16, "C–O": 1.22, "C–F": 1.35, "C–C": 1.38}, "neighbours": {"C1": "1 F at 1.35 Å and 2 C at 1.38 Å", "C2, C3, C5 and C10": "1 H at 1.08 to 1.09 Å and 2 C at 1.38 to 1.40 Å (C–C–C 118 to 121°)", "C4": "3 H (1 at 1.08 and 2 at 1.09 Å) and 1 C at 1.49 Å", "C6": "1 N at 1.33 Å and 2 C at 1.41 and 1.49 Å", "C7": "3 H at 1.09 Å and 1 O at 1.44 Å", "C8": "2 N at 1.33 and 1.34 Å and 1 C at 1.43 Å", "C9, C11, C14 and C15": "3 C at 1.40 to 1.48 Å", "C12": "1 N at 1.16 Å and 1 C at 1.41 Å (N–C–C 173°)", "C13": "2 O at 1.22 and 1.34 Å (123° apart) and 1 C at 1.48 Å", "H1, H2, H3, H5, H6, H7, H8, H10, H11 and H12": "1 C at 1.08 to 1.09 Å", "H4": "1 N at 1.02 Å, facing 1 N at 1.95 Å (N–H···N 172°)", "H9": "1 N at 1.01 Å, facing 1 N at 2.06 Å (N–H···N 157°)", "O1": "1 C at 1.22 Å", "O2": "2 C at 1.34 and 1.44 Å (116° apart)", "N1": "2 C at 1.33 and 1.34 Å (120° apart)", "N2": "2 H at 1.01 and 1.02 Å (118° apart) and 1 C at 1.33 Å", "N3": "1 C at 1.16 Å", "F": "1 C at 1.35 Å"}, "lowest_mixture_of_other_formulas": [{"formula": "C", "share_of_atoms": 0.439}, {"formula": "NH4F·NH3", "space_group": "Pca2_1", "share_of_atoms": 0.303, "formation_energy_eV_per_atom": -0.725, "structure_is_from": "the Materials Project"}, {"formula": "(NH4)2CO3·H2O", "space_group": "Pnma", "share_of_atoms": 0.258, "formation_energy_eV_per_atom": -0.855, "structure_is_from": "OQMD"}], "energy_above_that_mixture_meV_per_atom": 256}, "structure": {"cell": {"a": 6.167, "b": 7.413, "c": 14.251, "alpha": 79.94, "beta": 84.9, "gamma": 86.43}, "sites": [["C", "2i", 0.0161, 0.3028, 0.1059], ["C", "2i", 0.0376, 0.6991, 0.7977], ["C", "2i", 0.1174, 0.2331, 0.2661], ["C", "2i", 0.1211, 0.332, 0.6442], ["C", "2i", 0.2199, 0.2456, 0.0699], ["C", "2i", 0.2446, 0.1523, 0.6442], ["C", "2i", 0.2727, 0.7096, 0.1377], ["C", "2i", 0.2977, 0.9006, 0.5667], ["C", "2i", 0.3221, 0.1667, 0.2332], ["C", "2i", 0.3722, 0.1772, 0.1347], ["C", "2i", 0.4052, 0.0851, 0.7076], ["C", "2i", 0.4387, 0.3464, 0.3876], ["C", "2i", 0.453, 0.194, 0.7805], ["C", "2i", 0.4666, 0.8258, 0.6264], ["C", "2i", 0.4819, 0.0827, 0.301], ["H", "2i", 0.1079, 0.3996, 0.5704], ["H", "2i", -0.0444, 0.3088, 0.6766], ["H", "2i", 0.0772, 0.2277, 0.3421], ["H", "2i", 0.0936, 0.8647, 0.4682], ["H", "2i", 0.0958, 0.7097, 0.1454], ["H", "2i", 0.1978, 0.6478, 0.7745], ["H", "2i", 0.196, 0.4211, 0.6834], ["H", "2i", 0.2568, 0.2561, -0.0067], ["H", "2i", 0.3051, 0.6961, 0.484], ["H", "2i", 0.3288, 0.7923, 0.0699], ["H", "2i", 0.3448, 0.5707, 0.1418], ["H", "2i", 0.5334, 0.1317, 0.1084], ["O", "2i", 0.3148, 0.2636, 0.8312], ["O", "2i", 0.3334, 0.7918, 0.2153], ["N", "2i", 0.1933, 0.0612, 0.5772], ["N", "2i", 0.2324, 0.8145, 0.5002], ["N", "2i", 0.375, 0.4874, 0.4063], ["F", "2i", 0.1372, 0.6357, 0.9552]], "relaxed_in": "r²SCAN+rVV10", "before_relaxation": {"source": "a measured one from the Crystallography Open Database", "space_group": "P-1", "cell": {"a": 6.549, "b": 7.658, "c": 14.093, "alpha": 81.69, "beta": 86.58, "gamma": 84.03}, "sites": [["C", "2i", 0.0136, 0.2928, 0.117], ["C", "2i", 0.0292, 0.7229, 0.7878], ["C", "2i", 0.125, 0.2093, 0.2746], ["C", "2i", 0.1249, 0.3237, 0.6492], ["C", "2i", 0.2049, 0.2503, 0.0779], ["C", "2i", 0.2473, 0.1473, 0.6459], ["C", "2i", 0.2852, 0.7024, 0.1418], ["C", "2i", 0.2971, 0.9024, 0.5659], ["C", "2i", 0.3189, 0.1602, 0.2379], ["C", "2i", 0.3578, 0.1831, 0.1393], ["C", "2i", 0.406, 0.0823, 0.7077], ["C", "2i", 0.4386, 0.3381, 0.3918], ["C", "2i", 0.4532, 0.188, 0.7833], ["C", "2i", 0.4638, 0.8306, 0.6242], ["C", "2i", 0.4836, 0.0798, 0.3036], ["H", "2i", 0.0245, 0.3421, 0.6009], ["H", "2i", 0.0567, 0.3255, 0.7113], ["H", "2i", 0.0977, 0.197, 0.3406], ["H", "2i", 0.113, 0.865, 0.474], ["H", "2i", 0.1404, 0.6908, 0.15], ["H", "2i", 0.1606, 0.6886, 0.764], ["H", "2i", 0.2153, 0.4163, 0.6375], ["H", "2i", 0.2309, 0.2664, 0.0118], ["H", "2i", 0.286, 0.716, 0.484], ["H", "2i", 0.3135, 0.7729, 0.0814], ["H", "2i", 0.3588, 0.587, 0.1432], ["H", "2i", 0.4893, 0.1525, 0.1145], ["O", "2i", 0.3267, 0.2444, 0.839], ["O", "2i", 0.3497, 0.7875, 0.2189], ["N", "2i", 0.1942, 0.059, 0.5771], ["N", "2i", 0.2333, 0.8171, 0.4985], ["N", "2i", 0.3704, 0.4741, 0.4096], ["F", "2i", 0.14, 0.6422, 0.9432]]}}, "measured": ["Measured at 298 K: a = 6.549 Å, b = 7.658 Å, c = 14.093 Å, α = 81.69°, β = 86.58° and γ = 84.03° (Acta Crystallographica E, 2007; COD 2215988). The relaxed volume is 8.2% smaller. In the measured cell, the relaxed fractional coordinates put every atom but H within 0.22 Å of its measured place, and every H within 0.88 Å. A measured place of H is often rough, above all where it was found with X-rays, which hardly see H and put it too near the atom that it is bonded to. One C atom's 2 nearest C in the measured crystal lie at a mean of 1.36 Å, and in the relaxed one the same atoms lie at a mean of 1.38 Å. Either the calculation or the measurement may be at fault, since published coordinates are often much less sure than the cell."], "notes_on_the_results": {"notes": ["DFT reaches this structure both by itself and after a learned potential has taken the relaxation's first steps. No distortion of lower symmetry was looked for, except any that an order of spins or orbitals brings, so the crystal may be unstable against one.", "Its volume ends 8% smaller than in the measured structure from which it began. The calculation leaves out thermal and zero-point expansion.", "The strongest bonds, judged by their lengths, form separate C₁₅H₁₂O₂N₃F groups, and the shortest contact between those is H–N at 1.95 Å. Between atoms other than H it is F–F at 2.77 Å.", "No moments survive from a start with parallel spins.", "The band gap is indirect, from the zone-boundary point k = (0, 0.5, 0) to a point near k = (0.23, 0, −0.34). The least direct gap lies at Γ. Here k is in the reciprocal axes of the conventional cell."]}, "run_times": {"relaxation_and_ground_state": ["The learned potential PET-MAD, first guess at the structure, which DFT may not use (66 atoms): 40 s on 4 vCPUs (Intel Xeon).", "r²SCAN+rVV10 single point, 2 runs (66 atoms, 18 k-points, spin-polarised): 15 to 19 s each on 16 vCPUs.", "r²SCAN+rVV10 relaxation, 5 runs (66 atoms): from 8 s (12 k-points, 2 steps) to 41 s (18 k-points, 16 steps) on 16 vCPUs, summing to 2.1 min.", "r²SCAN+rVV10 single point with band energies, 2 runs (66 atoms, 18 k-points): 19 s (bands at 44 k-points) and 41 s (bands at 72 k-points) on 16 vCPUs.", "Together these used 61 vCPU-minutes."]}}